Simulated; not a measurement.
{"film": "RuAl", "face": "RuAl(110)", "precursor": "Ru(CO)5", "co_reactants": ["AlCl3", "H2"], "about": "A calculated cycle of thermal atomic layer deposition (ALD), in growth on one face of the film itself, so it says nothing of nucleation on another material. Its values are calculated, and use a measurement only where they say so. The precursor and the process may never have been tried, and volatility wasn't calculated. * marks an adsorbed species, (g) a gas and (s) a solid. Formulas show which atoms are joined, and no multiple bonds.", "caveat": "In rev-vdW-DF2's tests of this slab with Cl, CO and an adatom, a finer k-mesh than the energies' moved an energy of adsorption by up to 0.007 eV (0.4%), a wider cell (where the site was the same) by 0.01 eV (0.6%), and more held layers by 0.05 eV (2.7%), where the percentages are of those energies' mean size. The clean slab has no moment in rev-vdW-DF2, but r²SCAN+rVV10 has a magnetic state that is 1 meV an atom lower, which isn't used.", "series": ["Thermal ALD on RuAl(110) with AlCl3 and then H2, in which the metal's precursor changes", "Thermal ALD on RuAl(110) from Ru(CO)5, in which the co-reactant changes", "Thermal ALD from Ru(CO)5 and AlCl3 and then H2, in which the film or its face changes"], "conditions": "Ru(CO)5 at 10 Pa for 2 s, then AlCl3 at 100 Pa for 10 s, then H2 at 100 Pa for 10 s, each followed by 5 s in vacuum. Single AlCl3 units are in equilibrium with larger molecules, which are taken to land as such units with no barrier.", "method": {"slab": "The slab was cut from the crystal at rev-vdW-DF2's lattice (a = 2.993 Å), and is 6.3 Å thick, with its lowest 50% of atoms held and Al and Ru outermost. In rev-vdW-DF2 its surface energy is 42% above that of the lowest face that was tried, (100), at chemical potentials midway between those of the film's equilibria with its two neighbouring solids.", "dft": "Plane-wave PAW DFT in our DFT code. Each adsorbed fragment and each step was calculated alone on a slab about 11 to 14 Å wide. Learned potentials proposed poses and paths, and rev-vdW-DF2 gave the structures and the adsorbates' harmonic vibrations. r²SCAN+rVV10, optB88-vdW and RPBE are single points on those. optB88-vdW is close kin to rev-vdW-DF2, so their agreement shows little. RPBE has no dispersion, and can leave a molecule unbound on those structures, which acts as a false barrier to its landing, so its kinetics means little for bulky precursors. r²SCAN+rVV10 would make this slab a magnet, so for states with a moment it ran without spin, and rev-vdW-DF2's change with spin was added. ", "network": "The steps were listed by rule: the loss of each ligand, the scissions of small fragments, chosen transfers of H and of ligands, and the ways to volatile products. A step outside that list may be faster. A metal complex or silane that any of our cycles doses is taken only in the pose in which it lands, even where a step makes it on the face. Some have a form that is lower by 0.2 to about 2 eV, so such a step can be far too slow. No step here joins C* to C2*, which can matter. The co-reactant by itself runs on all this cycle's steps, which depend on the precursor's ligands, so its own deposit, and whether growth counts as self-limited, can differ greatly between cycles on one face.", "rates": "Harmonic transition-state theory, on the adsorbates' own modes less a saddle's lowest, with those under 50 cm⁻¹ raised to that, and ideal gases with their full entropy. There's no tunnelling, and equivalent paths count once. Diffusion and a molecule's landing in its adsorbed state are assumed to have no barrier. An atom joins or leaves a solid, with no barrier, as a bare adatom. On a flat face a lone one usually lies well above the solid, so the last ligand may leave more easily at a real step or island. A metal atom can also do so with one of the face's O, as at a kink, and in a further run with one halogen. Either can give etching, which may or may not be real. Where DFT's layers of a compound film's own elements, or of Al or Zn, gather into islands, atoms also pass straight between those and the solids, which can speed etching as well as growth, though a step's values are a lone adatom's. Other atoms first have to leave theirs.", "simulation": "Our own mean-field rate equations, with 15 sites a nm² and nothing fitted to measurements, ran from the clean face for up to 100 cycles. Residues can go on building up for thousands, so even a growth that isn't marked as still changing may later fall, or stop. By-products never return, one with a metal, Si or B but no C or H leaves no faster than its vapour pressure in that functional allows (where it isn't also a reactant, and the calculated solids and 100 Pa of O2 can make it up; RPBE's is often many powers of ten above the others', and can give false etching), and the face keeps its structure. In a cycle, residues stay on top and block the face, and a solid that their chemical potentials favour is only noted. The precursor was also run by itself, on the steps that all its cycles on this face share, and once more with its metal's carbides, nitrides, oxides and phosphides free to grow and one atomic layer of the film within reach. Any carbon of its own can also become graphite, with no barrier, in a third such run, and in no other. In those three its own O, and its N except on a nitride, are crowded as its other fragments are. No other solid has a surface of its own, so the model can miss the growth of an oxide that ends a real window. The cycles ended sooner only where they repeated exactly, or were very slow to integrate. Any others are marked as still changing if their deposit varied by over 5% plus 0.005 atoms a nm² in the last 30, unless they swing. A swing's mean can depend on the time steps. The metal and each calculated compound of the film's two elements can grow, with no barrier to nucleation or to mixing, though a bare metal atom reaches a compound only through its pure solid, and one atomic layer of the earlier film can react in each cycle, or in the whole of a reactant's run by itself. Many windows rest on that depth. Bare foreign adatoms that are under 1e-20 a site name no solid, unless the face also holds islands of them, or bare carbon chains. A gas whose solids weren't calculated is assumed to have another halide's vapour pressure: RuCl3 takes RuI3's. In rev-vdW-DF2 at 300 °C, 37 pairs of one metal's like chlorides, bromides and iodides, of which at least one was under 100 Pa, differed by a mean 0.8 powers of ten (6% of the free energy of vaporisation), and Mo's and Rh's fluorides by up to 4.", "crowding": "A fragment's binding weakens as in DFT's layers of it, or of one with the same two or more atoms other than H, and steeply beyond the densest, which a small cell can make too sharp for a large ligand. Any other, and NH3, is raised by the layer's spreading pressure times its van der Waals footprint, and if it's volatile by at most its binding. Any attraction in DFT's layers is left out, unless single atoms gather into islands. A gas with a calculated vapour pressure counts as volatile above 1e-4 Pa, a sharp switch that can itself start or stop the growth. Only this cycle's own layers lend their curves, so another cycle on this face may crowd the same fragment differently. A molecule that may lie on top of the layer takes almost no room, so one that evaporates slowly can pile up past a layer. A metal complex's saddle is raised as its reactants are, and any other by the mean of its two sides. There are no hydrogen bonds between unlike species, so NH3 and H2O are hindered too much. In 5678 of our rev-vdW-DF2 calculations of a fragment or a saddle in a layer of another, made after this rule was chosen, the mean rise was 0.52 eV, and 0.80 eV by this rule, whose mean error was 0.50 eV (77% of the rises' mean size). 40% of those layers were of O, CO, Cl or F, and 75% on pure metals. A full layer can jam, since a step's products need their whole size in it, which can give a false lack of growth. Growth can be very sensitive to those sizes: making one residue 7% smaller cut one cycle's a hundredfold, and giving fragments that differ only in H their own sizes, in place of one, moved some onsets by over 200 K, in several functionals alike. The model also assumes that H crowds only H, that bare metal atoms crowd only each other, that a co-reactant's own O, N, halogen, Si, B, Al or Zn species crowd only each other (but for O beside a halide or oxide precursor), and that all the rest crowd each other. In DFT's layers those groups do crowd each other. The assumption stands in for a real layer's defects and for reactions on top of it, so the groups' amounts can add up to more than a real face holds. One further run has a single group."}, "checks_against_measurements": ["This model missed our pass mark against published processes (70% of each outcome right, and temperatures within 50 K, better than guessing their median and 75% in order). So did an earlier version, whose cases guided its changes. It ran at its own doses, on flat faces, and is fitted to no case, but wasn't built blind to any. Growth counted, self-limited or not, at any temperature that the paper tried, unless one foreign solid stayed favoured. The figures are rev-vdW-DF2's. Its new cases are too few for a pass. Of 6 processes that grew the metal, it grew it in 3, but all of those are just old cases with one more dose. In 6 that grew an oxide or a nitride, it grew no metal, but nothing else either. For 7 precursors, its temperatures of decomposition were a mean 219 K from the published ones (42% of the absolute temperature; +162 K with its sign), or 120 K (23%; +40 K) if their carbon can become graphite, against 85 K for guessing their median. Many of the published ones are only upper bounds, and one is disputed. On the old cases, which are no test of the changes, it grew the metal in 19 of the 24 that did (RPBE in 4, and rev-vdW-DF2 in 2 if every adsorbate crowds every other), and wrongly in 3 of the 11 that didn't. It was off by 78 K (16%; +58 K) in 18 lowest reported temperatures of growth, against 47 K for guessing, and by 267 K (50%; +255 K) in 8 of decomposition, or 126 K (24%; +37 K) with graphite, against 86 K. Temperatures outside 50 to 650 °C count as those ends, and without graphite 9 of the 15 precursors didn't decompose below 650 °C. Most of the processes that grew the metal burn the ligands of Ru, Rh or Ir, and none confirms the model's growth from a chloride, or of a silicide or an aluminide.", "The model also missed our pass mark on published processes for Co, Cu, Ni, Pt, W and four nitrides, with no silicide or aluminide among them. They were listed beforehand, but the model was then changed after runs on closely related cycles, and a few weren't calculated. In rev-vdW-DF2 it grew the metal in 13 of 15 that did (7 if every adsorbate crowds every other, and 4 in RPBE), though two of those were only a Cu precursor's own decomposition. The count stayed at 13 until more of nitrogen's steps were added, which made it 14, but that came after these results had been seen, so the gain is no test. It grew the metal in just 2 of 12 more that had been set aside as poorer tests. It grew a conducting nitride in 2 of 10 that did, and only from 450 °C. Of 28 that gave an oxide, another nitride or nothing, it wrongly grew the conductor in 11 (4 with that crowding), and nothing in 14. With O₂ or O₃ as the only co-reactant, all 12 processes of Co, Cu, Ni and W really gave oxides, but it gave the metal in 7. It was off by a mean 122 K (23% of the absolute temperature; +89 K with its sign) in 11 lowest reported temperatures of growth, most of all on the nitrides, against 79 K for guessing their median. In 11 temperatures of decomposition, many only bounds and none on Cu or Ni, it was off by 264 K (51%; +264 K), or 135 K (26%; +84 K) with graphite, against 66 K. Those figures count as 650 °C the 2 that didn't grow below that, and the 7 that didn't decompose (1 with graphite).", "Against the tabulated enthalpies of 26 whole reactions of 12 precursors (halides, carbonyls and RuO₄), for each molecule of precursor, the mean absolute error was 1.57 eV (47% of the mean size) in rev-vdW-DF2, 1.59 (47%) in r²SCAN+rVV10, 1.94 (57%) in optB88-vdW and 1.76 (52%) in RPBE. Every one was too far uphill in every method, so the methods' spread doesn't show this error. VASP repeated three of them in all but RPBE, and was a further 0.05 to 0.36 eV uphill (2% to 13% of the error). In rev-vdW-DF2, 93 differences between them of over 0.3 eV (5.1 on average) were 15% off, and 95% had the right sign. So rev-vdW-DF2 missed our pass mark (0.5 eV and 15%). For 3 that burn two precursors' ligands, the mean absolute error was 5.53 eV (8.9% of the mean size) in rev-vdW-DF2, 4.46 (7.1%) in r²SCAN+rVV10, 5.67 (9.1%) in optB88-vdW and 4.88 (7.8%) in RPBE. So rev-vdW-DF2 missed our pass mark (the same).", "Against 15 barriers of small molecules on Ru, Rh, Ir and NiAl, derived from measurements (three are those of functionals that match molecular beams, one of them RPBE), the mean absolute error was 0.41 eV (46% of the mean size) in rev-vdW-DF2, 0.50 (55%) in r²SCAN+rVV10, 0.35 (39%) in optB88-vdW and 0.16 (18%) in RPBE. On average rev-vdW-DF2 put the 7 from the gas 0.56 eV (77%) too low, the 5 splittings on the surface 0.29 eV (31%) too low and the 3 recombinations 0.28 eV (22%) too high. In rev-vdW-DF2, 29 differences between them of over 0.2 eV (0.87 on average) were 58% off, and 86% had the right sign. So rev-vdW-DF2 missed our pass mark (0.2 eV and 25%, with differences under 50% off and 85% right in sign). RPBE met it. Trends between faces are barely tested. No measured case had a halogen, a precursor or a large ligand, or was on Mo or a silicide.", "Against 9 binding energies of H, O and small molecules on Ru, Rh and Ir, derived from measurements, the mean absolute error was 0.33 eV (29% of the mean size) in rev-vdW-DF2, 0.49 (43%) in r²SCAN+rVV10, 0.33 (29%) in optB88-vdW and 0.29 (25%) in RPBE. In rev-vdW-DF2, all of them were too strong. RPBE's error is mostly that of NH₃ and two alkanes, which it binds too weakly or not at all. In rev-vdW-DF2, 7 differences between them of over 0.2 eV (0.61 on average) were 25% off, and 100% had the right sign. So rev-vdW-DF2 missed our pass mark (0.2 eV and 25%, with differences under 50% off and 85% right in sign). Trends between faces are barely tested. No measured case had a halogen, a precursor or a large ligand, or was on Mo or a compound."], "this_network": {"fragments": 54, "steps": {"with a saddle": 71, "with no saddle on their lowest proposed path": 2, "with an estimated top": 3, "dropped, since a fragment of theirs falls apart by itself": 2}, "layers": 14}, "how_steps_are_given": "Each functional's list is the reaction energy and the barrier (electronic, in eV), and log10 of the rate constant per second at 200, 300 and 400 °C. All are for the bare face, and count from reactants that lie apart, so crowding changes them. A rate is the constant times each reactant's coverage, and a landing's is for one site at its dose's pressure. The bonds and the prefactor are rev-vdW-DF2's, and the prefactor goes with the electronic barrier at 300 °C. The lists of fastest steps rank only scissions, chosen transfers and desorption, and not additions or most other reverse steps, which may be faster.", "cycle": {"simulation": "rev-vdW-DF2's at 100 °C", "outcome": "unlimited growth, off the film's composition, with solid Al2O3 favoured", "its last cycle's balance for each Ru atom, to two figures, without traces but with side reactions, which an endless supply of gas can make huge": "Ru(CO)5(g) → Ru(s) + 5 CO(g)", "route": "One closed route along that cycle's net flows, for one unit of Ru. Others run beside it, so its net reaction needn't be the balance. On balance this route takes up no AlCl3 and H2.", "net": {"reaction": "Ru(CO)5(g) → Ru(s) + 5 CO(g)", "electronic energy, and free energy at 200, 300 and 400 °C with each gas at 1 bar, in eV": {"rev-vdW-DF2": [3.42, 0.5, -0.06, -0.6], "r²SCAN+rVV10": [3.63, 0.71, 0.15, -0.39], "optB88-vdW": [3.33, 0.4, -0.15, -0.7], "RPBE": [3.18, 0.25, -0.3, -0.85]}, "agreement": "The functionals disagree on the sign at 300 °C, where they differ by up to 0.45 eV, or 273% of its mean size.", "by_other_methods": {"about": "Enthalpy at 298 K, partly from measurement. The gases and the solid's free atoms are in each method, in Gaussians, with rev-vdW-DF2's vibrations. The atoms condense by their elements' measured enthalpies of sublimation (CRC Handbook, 2000), and a compound forms from its elements in rev-vdW-DF2. It has no spin–orbit coupling, whose lowering of a heavy atom would put deposition further downhill. No rate or simulation uses it. Against the tabulated enthalpies of 12 reductions of gaseous halides and oxides by H₂, the mean absolute error was 0.46 eV (20% of the mean size) in ωB97M-V, 0.55 (23%) in ωB97M(2) and 0.35 (15%) in CCSD(T). So ωB97M-V missed our pass mark (0.5 eV and 15%). On the 26 reactions by which the slabs' methods were checked, the mean absolute error was 0.72 eV (21% of the mean size) in ωB97M-V, 0.85 (25%) in ωB97M(2) and 0.32 (9.4%) in CCSD(T). On the 3 that burn ligands, the mean absolute error was 1.68 eV (2.7% of the mean size) in ωB97M-V, 1.68 (2.7%) in ωB97M(2) and 0.32 (2.1%) in CCSD(T) (on the 1 that gave a value). No scored case had Rh or Ir.", "enthalpy_at_25_°C_eV": {"CCSD(T)": 1.84, "ωB97M-V": 1.41, "ωB97M(2)": 2.31}}}, "doses": [{"dose": "Ru(CO)5", "sum": "Ru(CO)5(g) → Ru(s) + 5 CO(g)", "steps": [{"step": "Ru(CO)5(g) → Ru(CO)5*", "rev-vdW-DF2": [-4.25, 0.0, 3.7, 3.7, 3.6], "r²SCAN+rVV10": [-4.86, 0.0, 3.7, 3.7, 3.6], "optB88-vdW": [-4.01, 0.0, 3.7, 3.7, 3.6], "RPBE": [-2.15, 0.0, 3.7, 3.7, 3.6]}, {"step": "Ru(CO)5* → Ru(CO)4* + CO*", "note": "Its lowest proposed path had no saddle. Any further barrier is the height of a pose on that path over the lowest one.", "rev-vdW-DF2": [-1.87, 0.0, 13.0, 13.1, 13.1], "r²SCAN+rVV10": [-2.16, 0.0, 13.0, 13.1, 13.1], "optB88-vdW": [-1.79, 0.0, 13.0, 13.1, 13.1], "RPBE": [-1.7, 0.0, 13.0, 13.1, 13.1], "log10_prefactor": 13.1}, {"step": "Ru(CO)4* → Ru(CO)3* + CO*, with no saddle by assumption", "note": "Many starts of Ru(CO)4* fell apart as they relaxed on the learned potential PET-MAD, so the simulation lets it split and rejoin with no saddle, beside any path that has one. DFT didn't test that.", "reaction_energy_eV": {"rev-vdW-DF2": 0.12, "r²SCAN+rVV10": 0.25, "optB88-vdW": 0.1, "RPBE": -0.12}}, {"step": "Ru(CO)3* → Ru(CO)2* + CO*", "rev-vdW-DF2": [-0.23, 0.09, 11.9, 12.0, 12.2], "r²SCAN+rVV10": [-0.16, 0.09, 11.8, 12.0, 12.1], "optB88-vdW": [-0.3, 0.06, 12.2, 12.3, 12.4], "RPBE": [-0.45, 0.07, 12.0, 12.1, 12.2], "bonds_at_the_saddle": "Ru–C 2.35 Å", "log10_prefactor": 12.8}, {"step": "Ru(CO)2* → Ru(CO)* + CO*", "rev-vdW-DF2": [0.37, 0.37, 9.3, 10.0, 10.5], "r²SCAN+rVV10": [0.47, 0.47, 8.8, 9.6, 10.2], "optB88-vdW": [0.3, 0.3, 10.0, 10.6, 11.0], "RPBE": [0.12, 0.19, 11.2, 11.6, 11.9], "bonds_at_the_saddle": "Ru–C 3.16 Å", "log10_prefactor": 13.3}, {"step": "Ru(CO)* → Ru* + CO*", "note": "Its lowest proposed path had no saddle. Any further barrier is the height of a pose on that path over the lowest one.", "rev-vdW-DF2": [-0.49, 0.0, 13.0, 13.1, 13.1], "r²SCAN+rVV10": [-0.41, 0.0, 13.0, 13.1, 13.1], "optB88-vdW": [-0.53, 0.0, 13.0, 13.1, 13.1], "RPBE": [-0.58, 0.0, 13.0, 13.1, 13.1], "log10_prefactor": 13.1}, {"step": "CO* → CO(g)", "times": "5", "rev-vdW-DF2": [2.26, 2.26, -7.7, -3.7, -0.9], "r²SCAN+rVV10": [2.42, 2.42, -9.4, -5.1, -2.1], "optB88-vdW": [2.2, 2.2, -7.1, -3.2, -0.5], "RPBE": [1.9, 1.9, -3.9, -0.5, 1.8], "log10_prefactor": 16.2}, {"step": "Ru* → Ru(s)", "reaction_energy_eV": {"rev-vdW-DF2": -1.53, "r²SCAN+rVV10": -1.58, "optB88-vdW": -1.46, "RPBE": -1.42}}]}]}, "competing_reactions": {"fastest_steps_of_each_reactant_and_ligand": {"Ru(CO)5*": [{"step": "Ru(CO)5* → Ru(CO)4* + CO*", "values": "as above"}, {"step": "Ru(CO)5* → Ru(CO)3* + 2 CO*, with no saddle by assumption", "note": "Many starts of Ru(CO)5* fell apart as they relaxed on the learned potential PET-MAD, so the simulation lets it split and rejoin with no saddle, beside any path that has one. DFT didn't test that.", "reaction_energy_eV": {"rev-vdW-DF2": -1.75, "r²SCAN+rVV10": -1.91, "optB88-vdW": -1.69, "RPBE": -1.82}}, {"step": "Ru(CO)5* → Ru(CO)5(g)", "rev-vdW-DF2": [4.25, 4.25, -26.0, -18.1, -12.6], "r²SCAN+rVV10": [4.86, 4.86, -32.6, -23.5, -17.2], "optB88-vdW": [4.01, 4.01, -23.4, -16.0, -10.8], "RPBE": [2.15, 2.15, -3.7, 0.3, 3.1], "log10_prefactor": 19.2}], "AlCl3*": [{"step": "AlCl3* → AlCl2* + Cl*, with no saddle by assumption", "note": "Many starts of AlCl3* fell apart as they relaxed on the learned potential PET-MAD, so the simulation lets it split and rejoin with no saddle, beside any path that has one. DFT didn't test that.", "reaction_energy_eV": {"rev-vdW-DF2": 0.0, "r²SCAN+rVV10": 0.04, "optB88-vdW": 0.06, "RPBE": 0.02}}, {"step": "AlCl3* → AlCl2* + Cl*", "rev-vdW-DF2": [0.0, 0.11, 11.6, 11.8, 11.9], "r²SCAN+rVV10": [0.04, 0.11, 11.6, 11.8, 12.0], "optB88-vdW": [0.06, 0.12, 11.4, 11.7, 11.8], "RPBE": [0.02, 0.17, 10.9, 11.2, 11.5], "bonds_at_the_saddle": "Al–Cl 2.43 Å", "log10_prefactor": 12.8}, {"step": "AlCl3* → AlCl3(g)", "rev-vdW-DF2": [2.3, 2.3, -7.3, -3.2, -0.4], "r²SCAN+rVV10": [2.6, 2.6, -10.5, -5.9, -2.7], "optB88-vdW": [2.28, 2.28, -7.1, -3.1, -0.3], "RPBE": [1.22, 1.22, 4.2, 6.3, 7.7], "log10_prefactor": 17.0}], "H2*": [{"step": "H2* → 2 H*", "rev-vdW-DF2": [-0.52, 0.02, 13.0, 13.1, 13.1], "r²SCAN+rVV10": [-0.66, 0.01, 13.0, 13.1, 13.1], "optB88-vdW": [-0.5, 0.03, 13.0, 13.1, 13.1], "RPBE": [-0.49, 0.02, 13.0, 13.1, 13.1], "bonds_at_the_saddle": "H–H 1.18 Å", "log10_prefactor": 13.2}, {"step": "H2* → H2(g)", "rev-vdW-DF2": [0.78, 0.78, 6.4, 7.8, 8.7], "r²SCAN+rVV10": [0.94, 0.94, 4.7, 6.4, 7.5], "optB88-vdW": [0.69, 0.69, 7.4, 8.6, 9.4], "RPBE": [0.56, 0.56, 8.7, 9.7, 10.4], "log10_prefactor": 14.7}], "CO*": [{"step": "CO* → C* + O*", "rev-vdW-DF2": [-0.01, 1.72, -5.9, -2.8, -0.6], "r²SCAN+rVV10": [-0.24, 1.76, -6.2, -3.1, -0.8], "optB88-vdW": [0.01, 1.74, -6.1, -3.0, -0.8], "RPBE": [0.45, 2.13, -10.2, -6.3, -3.6], "bonds_at_the_saddle": "C–O 1.71 Å", "log10_prefactor": 12.4}, {"step": "CO* → CO(g)", "values": "as above"}]}, "the_precursor_alone": {"about": "One dose and purge of the precursor on the clean face at 400 °C, in rev-vdW-DF2's simulation.", "gases_given_off_less_taken_up_per_nm2": {"CO(g)": 650000, "Ru(CO)5(g)": -130000, "CO2(g)": 0.083}, "left_on_each_nm2": {"C*": 1.7, "O*": 1.6, "CO*": 1.4, "Al*": 0.14}, "one_of_its_routes": "Ru(CO)5(g) → Ru(s) + 5 CO(g)", "steps": [{"step": "Ru(CO)5(g) → Ru(CO)5*", "values": "as above"}, {"step": "Ru(CO)5* → Ru(CO)3* + 2 CO*, with no saddle by assumption", "values": "as above"}, {"step": "Ru(CO)3* → Ru(CO)2* + CO*", "values": "as above"}, {"step": "Ru(CO)2* → Ru(CO)* + CO*", "values": "as above"}, {"step": "Ru(CO)* → Ru* + CO*", "values": "as above"}, {"step": "CO* → CO(g)", "times": "5", "values": "as above"}, {"step": "Ru* → Ru(s)", "values": "as above"}]}, "by_thermodynamics": {"about": "Each reactant's most favourable overall reaction by itself or with the film, whatever its rate, among the calculated solids and this network's gases, by rev-vdW-DF2's free energy at 300 °C.", "Ru(CO)5": {"reaction": "10/3 RuAl(s) + Ru(CO)5(g) → 5/3 Al2O3(s) + 13/3 Ru(s) + 5 C(s)", "electronic energy, and free energy at 200, 300 and 400 °C with each gas at 1 bar, in eV": {"rev-vdW-DF2": [-15.84, -13.68, -13.25, -12.81], "r²SCAN+rVV10": [-16.92, -14.76, -14.33, -13.89], "optB88-vdW": [-16.55, -14.39, -13.96, -13.52], "RPBE": [-11.03, -8.86, -8.43, -8.0]}, "agreement": "The functionals agree on the sign at 300 °C, where they differ by up to 5.90 eV, or 47% of its mean size."}, "AlCl3": {"reaction": "AlCl3(g) → 1/2 [AlCl3]2(g)", "electronic energy, and free energy at 200, 300 and 400 °C with each gas at 1 bar, in eV": {"rev-vdW-DF2": [-0.63, -0.22, -0.14, -0.06], "r²SCAN+rVV10": [-0.72, -0.3, -0.23, -0.15], "optB88-vdW": [-0.65, -0.24, -0.16, -0.08], "RPBE": [-0.46, -0.05, 0.03, 0.11]}, "agreement": "The functionals disagree on the sign at 300 °C, where they differ by up to 0.26 eV, or 186% of its mean size."}, "H2": "none"}, "decomposition_in_the_gas": {"method": "Single points in Gaussian bases in our DFT code, on PBE0-D3(BJ) structures, for the single steps that a search with the learned potential OrbMol-v2 found likeliest. Saddles have transition-state theory's rates, and bonds that break without one a ceiling, from rejoining at every collision. The rates are for 10 Pa of the vapour in 100 Pa of N2, and are forward ones alone, so less is lost where the products rejoin. Surfaces, chains and routes of several steps aren't counted, and can be far faster. Against 5 measured rates of silanes' and aluminium alkyls' eliminations at high pressure, the rates were off by a mean factor of 18.1 in ωB97M-V, 19.8 in PBE0-D3(BJ) and 86.0 in r²SCAN-D4. As free-energy barriers, in ωB97M-V, 8 differences between them of over 0.2 eV (0.68 on average) were 29% off, and 100% had the right sign. So ωB97M-V missed our pass mark (tenfold, with differences under 50% off and 85% right in sign). No transition metal's rate was checked, nor the slowing at low pressure. These rates aren't in the simulation.", "Ru(CO)5": {"fastest_at_400_°C": "Ru(CO)5 → Ru(CO)4 + CO", "log10 of a ceiling on the calculated channels' forward rate per second at 200, 300 and 400 °C": {"ωB97M-V": [3.6, 5.0, 5.8], "PBE0-D3(BJ)": [2.6, 4.4, 5.4], "r²SCAN-D4": [2.2, 4.2, 5.2], "ωB97M(2)": [2.8, 4.5, 5.4], "CCSD(T)": [3.7, 5.1, 5.8]}}, "AlCl3": {"fastest_at_400_°C": "AlCl3 → AlCl2 + Cl", "log10 of a ceiling on the calculated channels' forward rate per second at 200, 300 and 400 °C": {"ωB97M-V": [-40.4, -30.4, -24.0], "PBE0-D3(BJ)": [-38.6, -28.8, -22.6], "r²SCAN-D4": [-38.8, -29.1, -22.9], "ωB97M(2)": [-39.3, -29.6, -23.4], "CCSD(T)": [-39.3, -29.6, -23.4]}, "notes_on_the_results": {"doubts": ["The splitting of Al2Cl6 isn't counted as decomposition. In ωB97M-V, 0.134% of the formula units in 10 Pa are single AlCl3 at 100 °C, and 99.8% at 400 °C. The total lacks their reactions with each other, and the oligomers' own channels."]}}, "H2": {"fastest_at_400_°C": "H2 → 2 H", "log10 of a ceiling on the calculated channels' forward rate per second at 200, 300 and 400 °C": {"ωB97M-V": [-39.8, -31.6, -25.8], "PBE0-D3(BJ)": [-38.0, -30.1, -24.5], "r²SCAN-D4": [-39.4, -31.3, -25.6], "ωB97M(2)": [-39.8, -31.6, -25.8], "CCSD(T)": [-40.2, -31.9, -26.1]}}}}, "simulated_growth": {"about": "Simulated every 25 °C. Growth is the metal's atoms a nm² in the last cycle, and counts from 0.15. It's unlimited, as in chemical vapour deposition, if it's over 30 or if a dose of the precursor by itself still deposits over a quarter as much after 200 to 1,900 s of it, on the shared steps, which lack any traps or routes that this cycle's add. That deposit may then still be changing, by tenfold or more. What one reactant deposits otherwise is named at about that share, and etching is a net loss of the metal. Such rates assume an endless supply of gas. Self-limited growth needn't be saturated, since the cycle may clear the residues that stop a reactant by itself. A window is where growth is self-limited, the metal's share of the deposit is within 9 at.% of the film's, the precursor doesn't go on depositing with its residues, and no foreign solid is named. One is named only if it's favoured at the end of every dose (in unlimited growth, of the precursor's), among the elements and the incomplete set of compounds, nearly all binary, that were calculated. The face also has to hold over one atom a nm² of each of its foreign elements, even if only in whole ligands, so a solid may be favoured within a window too. Of several, the one that gains most for each of its atoms is named, though another may be more stable. All four functionals put every checked deposition from a halide, a carbonyl or RuO4 too far uphill, by about half of its enthalpy's mean size, so a lack of growth, or etching, may be false even where they agree.", "doubt": "Any metal from the precursor by itself grows at this compound face's rates, though it would soon cover the face, so such growth may be false. The precursor's carbon has no sink in the model's main runs, so any that stays shuts the face, and limits the growth by assumption. A lack of deposition by the precursor alone, or a window's upper end, is therefore no sign that it's stable. In the other limit, if its carbon can also become graphite with no barrier, which may be too easy, the precursor alone first goes on depositing at 125 °C in rev-vdW-DF2. Only bare C atoms and chains become graphite, so any other fragments can jam the face, and delay that by over 100 K.", "rev-vdW-DF2": {"outcomes": {"50 to 75 °C": "no growth of RuAl, with solid Al2O3 favoured", "100 to 275 °C": "unlimited growth, off the film's composition, with solid Al2O3 favoured", "300 to 650 °C": "unlimited growth, off the film's composition, with solid C favoured"}, "°C": [100, 150, 200, 250, 300, 350, 400], "Ru in a cycle": [0.22, 3.4, 54, 1200, 15000, 120000, 130000], "Al in a cycle": [0, 0.007, 0.033, 0.14, 0.45, 1.1, 1.4], "Ru from the precursor alone, with no sink for its carbon": [0.12, 3.1, 54, 1200, 15000, 110000, 130000], "Ru from the precursor alone, if its residues can form solids, and its carbon graphite, with no barrier": [0.12, 3.1, 54, 1200, 15000, 120000, 130000], "C left in broken ligands by its first dose": [0, 0, 0, 0, 0.007, 0.2, 1.7], "at_75_°C_where_the_cycles_give_no_growth": {"left_on_each_nm2": {"H*": 7.9, "AlH2Cl*": 7.2, "Ru(CO)4*": 2.2, "AlHCl*": 0.69}, "most_limiting_step": "CO* → CO(g), in the dose and purge of Ru(CO)5. Its barrier on the bare face is 2.26 eV. Made ten times faster both ways, it raises the growth a few cycles later from 0.012 to 0.099, the most of 5 tried that pile up no residue. Over the last 20 of 200 more cycles the mean growth is 0.099 with that haste, and 0.012 without."}}, "r²SCAN+rVV10": {"outcomes": {"50 to 125 °C": "no growth of RuAl, with solid Al2O3 favoured", "150 to 375 °C": "unlimited growth, off the film's composition, with solid Al2O3 favoured", "400 to 650 °C": "unlimited growth, off the film's composition, with solid C favoured"}, "°C": [100, 150, 200, 250, 300, 350, 400], "Ru in a cycle": [0, 0.35, 3.5, 32, 540, 6300, 50000], "Al in a cycle": [0, 0, 0.015, 0.2, 0.4, 0.71, 1.4], "Ru from the precursor alone, with no sink for its carbon": [0, 0.28, 2.7, 35, 580, 6400, 47000], "Ru from the precursor alone, if its residues can form solids, and its carbon graphite, with no barrier": [0, 0.28, 2.7, 35, 580, 6600, 51000], "C left in broken ligands by its first dose": [0, 0, 0, 0, 0, 0.051, 0.74], "at_125_°C_where_the_cycles_give_no_growth": {"left_on_each_nm2": {"H*": 7.9, "AlH2Cl*": 7.7, "Ru(CO)4*": 2.3, "AlHCl*": 0.32}, "most_limiting_step": "CO* → CO(g), in the dose and purge of Ru(CO)5. Its barrier on the bare face is 2.42 eV. Made ten times faster both ways, it raises the growth a few cycles later from 0.063 to 0.28, the most of 6 tried that pile up no residue. Over the last 20 of 200 more cycles the mean growth is 0.28 with that haste, and 0.063 without."}}, "optB88-vdW": {"outcomes": {"50 °C": "no growth of RuAl, with solid Al2O3 favoured", "75 to 150 °C": "unlimited growth, off the film's composition, with solid Al2O3 favoured", "175 °C": "unlimited growth, off the film's composition, with solid C favoured", "200 to 275 °C": "unlimited growth, off the film's composition, with solid Al2O3 favoured", "300 to 650 °C": "unlimited growth, off the film's composition, with solid C favoured"}, "°C": [100, 150, 200, 250, 300, 350, 400], "Ru in a cycle": [1.6, 12, 350, 6400, 62000, 140000, 130000], "Al in a cycle": [0, 0.0089, 0.027, 0.07, 0.19, 0.66, 1.1], "Ru from the precursor alone, with no sink for its carbon": [0.46, 12, 360, 6400, 62000, 140000, 130000], "Ru from the precursor alone, if its residues can form solids, and its carbon graphite, with no barrier": [0.46, 12, 360, 6400, 62000, 140000, 130000], "C left in broken ligands by its first dose": [0, 0, 0, 0, 0.0061, 0.26, 1.1], "at_50_°C_where_the_cycles_give_no_growth": {"left_on_each_nm2": {"H*": 7.9, "AlH2Cl*": 7.2, "Ru(CO)4*": 2.3, "AlHCl*": 0.67}, "most_limiting_step": "CO* → CO(g), in the dose and purge of Ru(CO)5. Its barrier on the bare face is 2.20 eV. Made ten times faster both ways, it raises the growth a few cycles later from 0.0062 to 0.029, the most of 5 tried that pile up no residue. Over the last 20 of 200 more cycles the mean growth is 0.029 with that haste, and 0.0062 without."}}, "RPBE": {"outcomes": {"50 to 150 °C": "unlimited growth, off the film's composition, with solid Al2O3 favoured", "175 to 625 °C": "unlimited growth, off the film's composition, with solid C favoured", "650 °C": "unlimited growth, off the film's composition"}, "°C": [100, 150, 200, 250, 300, 350, 400], "Ru in a cycle": [24, 370, 1800, 8000, 30000, 95000, 130000], "Al in a cycle": [0.01, 0, 0, 0.005, 0, 0, 0], "Ru from the precursor alone, with no sink for its carbon": [24, 370, 1800, 8000, 30000, 95000, 130000], "Ru from the precursor alone, if its residues can form solids, and its carbon graphite, with no barrier": [24, 370, 1800, 8000, 30000, 95000, 130000], "C left in broken ligands by its first dose": [0, 0, 0, 0, 0, 0, 0]}, "rev-vdW-DF2, if every adsorbate crowds every other": {"50 to 75 °C": "no growth of RuAl, with solid Al2O3 favoured", "100 to 125 °C": "unlimited growth, off the film's composition, with solid Al2O3 favoured", "150 to 650 °C": "unlimited growth, off the film's composition, with solid C favoured"}, "rev-vdW-DF2, if a metal atom can join or leave the film with one halogen, as at a kink": {"50 to 75 °C": "no growth of RuAl, with solid Al2O3 favoured", "100 to 275 °C": "unlimited growth, off the film's composition, with solid Al2O3 favoured", "300 to 650 °C": "unlimited growth, off the film's composition, with solid C favoured"}}, "one_simulated_cycle": {"about": "Cycle 100 of rev-vdW-DF2's simulation at 100 °C, on each nm². Only the largest amounts are given.", "doses": [{"dose": "Ru(CO)5", "gases_given_off_less_taken_up": {"CO(g)": 1.1, "H2(g)": 0.34, "Ru(CO)5(g)": -0.22}, "left_after_its_purge": {"H*": 7.9, "AlH2Cl*": 5.6, "Ru(CO)4*": 2.2, "AlHCl*": 2.0, "AlCl*": 0.3, "CO*": 0.24}, "change_in_solids": {"Ru(s)": 0.1}}, {"dose": "AlCl3", "gases_given_off_less_taken_up": {"H2(g)": 0.41, "CO(g)": 0.029}, "left_after_its_purge": {"H*": 7.7, "AlH2Cl*": 5.1, "AlHCl*": 2.3, "Ru(CO)4*": 2.2, "AlCl*": 0.44, "CO*": 0.43}, "change_in_solids": {"Ru(s)": 0.034, "RuAl(s)": 0.021}}, {"dose": "H2", "gases_given_off_less_taken_up": {"H2(g)": -0.75, "CO(g)": 0.027}, "left_after_its_purge": {"H*": 7.9, "AlH2Cl*": 6.1, "Ru(CO)4*": 2.1, "AlHCl*": 1.6, "CO*": 0.6, "AlCl*": 0.18}, "change_in_solids": {"Ru(s)": 0.089, "RuAl(s)": -0.04}}]}, "simulated_window_up_to_400_°C": {"rev-vdW-DF2": "none", "r²SCAN+rVV10": "none", "optB88-vdW": "none", "RPBE": "none", "agreement": "No functional has one.", "rev-vdW-DF2, if every adsorbate crowds every other": "none", "rev-vdW-DF2, if a metal atom can join or leave the film with one halogen, as at a kink": "none"}}